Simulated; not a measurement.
{"formula": "YCu2In5", "space_group": "Immm", "property": "optical response and colour of a metal", "method": {"name": "r²SCAN", "program": "dft", "known_error": "In our tests on 21 metals, its reflectance near 633 nm missed the measured one by 4 percentage points in the median, but by 19 to 28 in copper, TiN and AuAl₂, and in an earlier test by 38 in VN."}, "notes": ["The spectrum is that of independent particles, without local fields or spin–orbit coupling. The free electrons' damping isn't calculated, but taken as 0.1 eV. The transitions between bands are smeared by 0.1 eV, and their lifetimes, which would smooth peaks and dips, are left out.", "A reflectance is a flat surface's at normal incidence, and the colour is that of its mirror reflection in daylight. They and ε are means over polarisations. The film is free-standing and has that mean ε, and the sunlight is AM1.5G. The sphere is far smaller than the wavelength, and a value for a range is a mean over photon energy.", "r²SCAN puts the filled d bands of Cu too high, so any transitions from them begin too low, in a true metal by some tenths of an eV.", "The lowest plasmon is taken as the first energy at which ε₁ rises through zero with an ε₂ under 2, or under 5 if that zero is sharp. The strongest peak of energy loss can lie far higher. Over 8 eV ε₁ often grazes zero, so the plasmon can be many eV wide, and another zero could have counted. Its energy hasn't been tested against measurement."], "values": {"unscreened_plasma_energy_of_free_electrons_eV": 4.91, "least_unscreened_plasma_energy_over_polarisations_eV": 4.13, "polarisation_of_plasmon_and_onset": "along a", "lowest_plasmon_eV": 12.0, "interband_onset_eV": null, "reflectance_percent": {"450 nm": 68, "550 nm": 72, "633 nm": 71, "650 nm": 70}, "permittivity_at_633_nm": {"ε1": -15, "ε2": 36}, "interband_ε2": {"0.5 eV": 62, "0.75 eV": 69, "1 eV": 63, "1.25 eV": 54, "1.5 eV": 40, "2 eV": 35, "3 eV": 16, "5 eV": 4.7}, "plasmonic_quality_−ε1/ε2_at_633_nm": 0.41, "colour_CIELAB": {"L*": 88, "a*": -1, "b*": 2, "C*": 2}, "sunlight_absorbed_by_an_opaque_piece_percent": 29, "daylight_through_a_10_nm_film_percent": 13, "width_of_hyperbolic_range_eV": 0.0, "absorption_of_a_small_sphere_in_water_um2_per_um3": {"400 to 700 nm": 9.7, "700 to 1350 nm": 3.0}, "mean_interband_ε2_from_800_to_2500_nm": 58}, "structure": {"cell": {"a": 4.254, "b": 7.788, "c": 10.43}, "sites": [["Y", "2a", 0, 0, 0], ["Cu", "4j", 0.5, 0, 0.2429], ["In", "2d", 0.5, 0, 0.5], ["In", "8l", 0, 0.1964, 0.3493]], "relaxed_in": "r²SCAN", "starting_structure": "a guess, made by putting other elements into a known structure and scaling its cell"}, "ground_state": {"method": "r²SCAN", "program": "dft", "energy_above_hull_meV_per_atom": 132, "magnetic_order": "none"}, "notes_on_the_results": {"notes": ["The free electrons' plasma energy is 4.91 eV (5.5 along a, 4.1 along b and 5.0 along c). The plasmon is given for light polarised along a, where the crystal conducts best. With the transitions between bands, the lowest plasmon lies at 12.00 eV, where that polarisation's ε₁ rises through zero and ε₂, with the free electrons' part, is 0.31.", "For light polarised along a, the ε₂ of the transitions between bands is already over 1 at 0.3 eV, the lowest energy that is looked at, so no onset is given. A clear window, in which it stays under 1 just above the plasmon, is looked for only where the plasmon lies under 5 eV.", "At 633 nm, depending on the polarisation, it reflects 70% along a, 70% along b and 72% along c, a contrast of 3 points by the unrounded values.", "The absorption of a small sphere of it in water has no strong, clear peak between 0.5 and 5 eV, but rises to 94 μm² per μm³ by 5 eV. The sphere's plasmon needs ε₁ near −3.5 and a small ε₂.", "From 0.45 eV to 1.19 eV, ε₁ is negative for one polarisation and positive for another. But to count as hyperbolic it has to be larger in size than ε₂ in both, and no such range is 0.05 eV wide. Within that stretch it comes nearest at 0.59 eV, where ε is −37 + 68i along a, 19 + 80i along b and −19 + 84i along c."]}, "run_times": {"this_property": ["r²SCAN single point with independent-particle optics (8 atoms, 360 k-points, 113 bands, k·p interpolation between the k-points): 1.8 min on 4 vCPUs (AMD EPYC)."]}}